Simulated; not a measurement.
{"formula": "Cd(NH3)2Cl2", "space_group": "C2/m", "property": "Bader charges", "method": {"name": "r²SCAN+rVV10, with Bader's analysis of the density", "program": "our DFT code", "known_error": "In our tests on over 100 crystals, our DFT code's and VASP's mean charges of an element differed by 0.01 e in the median, and by about 0.3 e at most, in perchlorates, where our DFT code's match a calculation with all the electrons."}, "notes": ["A Bader charge is not an oxidation state: in a salt it's usually smaller, and in an alloy it also counts how the atoms share the space.", "Our own script averages the atoms' charges, and gives any maximum of the density on a bond between two like atoms of a non-metal or metalloid to those atoms.", "The remaining notes are on the crystal's structure and ground state.", "The gap in r²SCAN+rVV10 is typically 20 to 30% too narrow, by our tests."], "structure": {"cell": {"a": 8.189, "b": 8.062, "c": 3.946, "beta": 90.28}, "sites": [["Cd", "2a", 0, 0, 0], ["N", "4i", 0.2752, 0, 0.0131], ["H", "4i", 0.327, 0, 0.7796], ["H", "8j", 0.1801, 0.3987, 0.8623], ["Cl", "4h", 0, 0.2314, 0.5]], "relaxed_in": "r²SCAN+rVV10", "starting_structure": "a calculated one from the Materials Project"}, "values": {"mean_charges_e": {"Cd": 1.22, "N": -1.16, "H": 0.43, "Cl": -0.72}, "mean_basin_volumes_Å3": {"Cd": 15.9, "N": 15.8, "H": 3.6, "Cl": 30.6}}, "ground_state": {"method": "r²SCAN+rVV10", "program": "our DFT code", "energy_above_hull_meV_per_atom": 0, "magnetic_order": "none"}, "notes_on_the_results": {"notes": ["The remaining notes are on the crystal's structure and ground state.", "The crystal's relaxation began in space group C2 with 11 atoms in the primitive cell, and ended within 0.03 Å of the higher symmetry of space group C2/m."]}, "run_times": {"this_property": ["Our DFT code, r²SCAN+rVV10 single point with Bader charges (11 atoms, 300 k-points): 8 s on 16 vCPUs (AMD EPYC)."]}}